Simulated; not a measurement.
{"formula": "Ti3NbS6", "space_group": "R-3", "property": "magnetic moments under pressure", "method": {"name": "r²SCAN, from cells of slightly less and more volume with the shape and atoms relaxed, at 0 K", "program": "dft", "known_error": "In our tests of r²SCAN on three strongly magnetic metals, the net moment's fall with pressure was within 12% of the measured one in two of them, but three times too small in YFe₂, and in 29 crystals whose d ln m/d ln V was 1 or more, another meta-GGA found no magnetic order in half, and typically differed by a factor of two in the rest."}, "notes": ["The remaining notes are on the crystal's structure and ground state.", "r²SCAN can give a metal moments that are too large, or that the real one lacks, and can choose the wrong order."], "caution": "The crystal's structure or ground state is in some doubt; see the notes after the results.", "structure": {"cell": {"a": 5.984, "c": 17.544}, "sites": [["Ti", "3a", 0, 0, 0], ["Ti", "6c", 0, 0, 0.3336], ["Nb", "3b", 0, 0, 0.5], ["S", "18f", 0.0015, 0.3378, 0.5846]], "relaxed_in": "r²SCAN", "starting_structure": "a calculated one from the Open Quantum Materials Database"}, "values": {"log_moment_slope_with_log_volume": 5.1, "hydrostatic_bulk_modulus_GPa": 78.6}, "ground_state": {"method": "r²SCAN", "program": "dft", "energy_above_hull_meV_per_atom": 87, "magnetic_order": "antiferromagnetic", "kind_of_order_is_decided_in_this_method": false}, "notes_on_the_results": {"notes": ["With 2% less and more volume (steps of 0.02 in ln V), and the shape and atoms relaxed, in the same magnetic order, the pressure changes by +1.67 and −1.48 GPa, which is a bulk modulus of 78.6 GPa. Each 1% of volume changes a by 0.26% and c by 0.48%.", "The integral of the spin density's size, which is 0.17 μB per atom, changes by −10.22% when squeezed and by +10.18% when stretched, so d ln m/d ln V is 5.10.", "The remaining notes are on the crystal's structure and ground state.", "The magnetic order is undecided, since the lowest states are too close to rank with confidence."]}, "run_times": {"this_property": ["r²SCAN relaxation in a fixed cell, 7 runs (20 atoms, 324 k-points, spin-polarised): from 68 s (3 steps) to 2.6 min (4 steps) on 16 vCPUs (Intel Xeon), summing to 13 min."]}}